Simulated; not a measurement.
{"subject": "A step of wet etching: the Si–N bond of Si(NH₂)₃–NH₂, attacked in water by F⁻, with no further water molecules", "context": "The cluster is a free molecule that stands for one site of silicon nitride, with no lattice to hold it. The etchant is met in ammonium fluoride and buffered HF. Clusters and etchants are crossed systematically, so this needn't be a workable etch, and one step's rate isn't a film's etch rate.", "cluster_smiles": "N[Si:1](N)(N)[NH2:2]", "etchant_smiles": "[F-:3]", "numbered_atoms": "1 is the centre, 2 leaves it, and 3 or an atom like it attacks. Protons on N, O, S and halogens are free to move, so the names are of the starting forms.", "total_charge": -1, "method": {"search": "A learned potential (OrbMol-v2), with a correction for the solvent that we fitted to DFT, searched at random for the complexes, intermediates and saddles, with protons passing directly or by way of the other molecules. It kept only paths on which the named etchant breaks the named bond, though a water may bind the centre too, and which leave the cluster's other bonds whole. So an attack by another of the molecules, on another bond or on a capping group may be faster. Most of that search ran on a quicker network that we taught to copy the potential, which then refined the lowest. All structures are closed shells, so no path by way of radicals, or of the solid's own electrons and holes, was searched.", "structures_and_vibrations": "B3LYP-D4 in PySCF, in a C-PCM continuum of water with SMD's radii (but at least 2 Å for metals), then converged the lowest candidates, followed each saddle downhill to both its ends by relaxations in short steps, and gave the vibrations, by differences of its forces. Its basis is def2-SVP on H to F, and def2-TZVP on heavier atoms without the main groups' f functions, with diffuse functions on N, chalcogens and halogens. Every structure, vibration and energy here is from DFT or beyond. ", "energies": "Final energies are single points by PySCF, in the def2-TZVPD basis with density fitting, in SMD's continuum of water at 25 °C, with SMD18's radii for Br and I and at least 2 Å for each metal. Elements past Kr have def2's scalar-relativistic core potentials, and there is no other relativity, no spin–orbit coupling and no counterpoise correction. The second continuum is C-PCM, with 1.2 times the van der Waals radii (1.32 Å for H, and at least 2.4 Å for metals) and no surface tensions. The values in a vacuum are on the same structures. There most ions with two or more negative charges don't bind their last electrons, which only the basis holds in. CCSD(T) is a composite estimate of its basis limit in a vacuum, with ωB97M-V's solvation energy added: Hartree–Fock in quadruple zeta, MP2's correlation extrapolated from triple and quadruple zeta (both by PySCF), and Psi4's DLPNO-CCSD(T) less its local MP2 in triple zeta, with its normal cut-offs, but for a tight one on pairs and looser ones on triples. The bases are jun-cc-pV(n+d)Z for H, B to F and Al to Cl, cc-pwCVnZ for the d block, and aug-cc-pwCVnZ less its highest diffuse shell for the heavier p block, with core potentials from Cu on. The d block's outer cores and the heavier p block's d shells are correlated, and other cores are frozen. On 14 small reactions of ours, the local approximation was 0.014 eV (0.6% of their mean size) from canonical CCSD(T) on average, and at most 0.04 eV (3%), and bound every complex a little too weakly.", "charges_and_bond_orders": "Charges, Wiberg's bond orders (both in intrinsic atomic orbitals) and frontier levels are ωB97M-V's in SMD. Atoms are numbered by their lines in that point's own structure, and angles are in degrees.", "free_energies": "A free energy adds to each method's energy the zero-point and thermal terms of a rigid rotor and harmonic oscillator, with Grimme's free-rotor entropy for soft modes, at 1 mol/L. Each state is the lowest arrangement that was found for it, with no symmetry number or entropy of conformers, so values are for one bond. Changes of conformer and of hydrogen bonds, the moves of protons away from an intermediate's centre or within the reactants' and products' complexes, and a metal's uptake of water are all taken to be fast.", "barriers_and_rates": "The barrier is the largest rise in free energy along the path, from the separate reactants, their complex, or any intermediate that is reached before that rise's top. B3LYP-D4, with estimated thermal terms, judges which minima off the path are so reached. But where such a minimum seemed deep enough to raise the barrier, and its way in lay within about 30 kJ/mol of that top, ωB97M-V at 25 °C settles it for all methods. Every method's barrier is along the path that is lowest by ωB97M-V, which needn't be its own lowest. Rates are Eyring's, with no tunnelling or recrossing. The continuum is that of pure water at 25 °C at every temperature, which is a rough stand-in for a hot or concentrated bath, and its own entropy is counted in the energy. Bringing molecules together costs a gas's entropy here, so a barrier from the separate reactants probably grows too fast with temperature, by roughly 15 kJ/mol in 100 K, and these rates give no reliable activation energy."}, "known_errors": "These calculations missed their check against measurements, in every method. On 31 measured rates of molecules in water, ωB97M-V's barriers are 13 kJ/mol (17%) off on average, which is over a hundredfold in rate. It orders 49 of 53 clearly different pairs of molecules' rates rightly, but its differences are about as far off as the measured ones are large. Against 19 etch rates of Si, Ge and their compounds, each taken as one site's barrier, it's 27 kJ/mol (30%) off, and orders only 16 of 21 clear pairs rightly, so it doesn't predict selectivities. Its 22 activation energies are 30 kJ/mol (51%) too low on average. No molecule tested an oxidation, fluoride's attack on Si, or any bond of Si or Ge but Si–O, and nothing tested HfO₂, ZrO₂, a low-k film or any III–V compound but AlN. For Si–N bonds, ωB97M-V's barriers are 38 kJ/mol (40%) too low on average against six etch rates of silicon nitride, and they wrongly make it faster than silica in dilute HF. The continuum alone hydrates a small ion too weakly, so with few waters the separate reactants lie too high, by tens of kJ/mol where there are none, and the levels above them are too low. The barrier can still be much higher, with so little water to carry a proton or hydrate the group that leaves. In our own tests, three new searches in place of the one, with an earlier and less thorough way of following them up, moved 102 barriers by 4 kJ/mol (6%) on average, 13 of them by over 10, and by at most 26. Converging and vibrating the structures again in a triple-zeta basis on every atom moved 21 smaller cases' barriers by 1.2 kJ/mol (1.4%) on average, and by at most 4. The forces leave out the grid's response. Adding it, on a finer grid, moved 34 structures' free energies by 0.3 kJ/mol on average (0.4% of a typical barrier), and by at most 3.", "separate_reactants": {"about": "The zero of every level is the cluster alone at 1 mol/L, and the etchant together with its waters at 1 mol/L, each in the continuum.", "cluster": {"centre": "Si2", "centre's_charge": 1.73, "centre's_neighbours": [{"atoms": "Si2–N5", "group": "NH₂, which leaves", "length_ang": 1.724, "bond_order": 0.8, "charge": -1.06, "hydrogen_bonds_accepted": 0}, {"atoms": "Si2–N1", "group": "NH₂", "length_ang": 1.724, "bond_order": 0.8, "charge": -1.06, "hydrogen_bonds_accepted": 0, "angle_from_the_leaving_atom": 103}, {"atoms": "Si2–N3", "group": "NH₂", "length_ang": 1.724, "bond_order": 0.8, "charge": -1.06, "hydrogen_bonds_accepted": 0, "angle_from_the_leaving_atom": 103}, {"atoms": "Si2–N4", "group": "NH₂", "length_ang": 1.724, "bond_order": 0.8, "charge": -1.06, "hydrogen_bonds_accepted": 0, "angle_from_the_leaving_atom": 123}], "highest_filled_eV": -9.204, "lowest_empty_eV": 0.841}, "etchant_with_its_waters": {"molecules": "F⁻", "highest_filled_eV": -10.196}}, "mechanism": "associative: the centre takes a new group, and the bond breaks afterwards", "lowest_path_found": [{"point": "the reactants' complex", "molecules": "SiH₈N₄ + F⁻", "free_energy_at_25_C_kJ_per_mol": {"ωB97M-V": 7.2, "PBE0-D3(BJ)": 6.1, "r²SCAN-D4": 2.8, "LC-ωPBE-D3(BJ)": 10.8, "CCSD(T)": 5.5, "ωB97M-V in C-PCM": 7.2}, "energy_without_thermal_terms_by_ωB97M-V_kJ_per_mol": -16.4, "centre": "Si2", "centre's_charge": 1.72, "centre's_neighbours": [{"atoms": "Si2–N5", "group": "NH₂, which leaves", "length_ang": 1.729, "bond_order": 0.79, "charge": -1.06, "hydrogen_bonds_accepted": 0}, {"atoms": "Si2–N1", "group": "NH₂", "length_ang": 1.713, "bond_order": 0.83, "charge": -1.09, "hydrogen_bonds_accepted": 0, "angle_from_the_leaving_atom": 104}, {"atoms": "Si2–N3", "group": "NH₂", "length_ang": 1.73, "bond_order": 0.78, "charge": -1.06, "hydrogen_bonds_accepted": 0, "angle_from_the_leaving_atom": 102}, {"atoms": "Si2–N4", "group": "NH₂", "length_ang": 1.727, "bond_order": 0.79, "charge": -1.06, "hydrogen_bonds_accepted": 0, "angle_from_the_leaving_atom": 122}]}, {"point": "saddle 1", "what": "Between the two ends of its descents, Si2–F6 forms.", "unstable_mode_per_cm": "178i", "that_mode_mostly_changes": ["Si2–F6"], "free_energy_at_25_C_kJ_per_mol": {"ωB97M-V": 30.5, "PBE0-D3(BJ)": 37.0, "r²SCAN-D4": 27.6, "LC-ωPBE-D3(BJ)": 41.8, "CCSD(T)": 29.6, "ωB97M-V in C-PCM": 29.7}, "energy_without_thermal_terms_by_ωB97M-V_kJ_per_mol": 2.3, "centre": "Si2", "centre's_charge": 1.73, "centre's_neighbours": [{"atoms": "Si2–N5", "group": "NH₂, which leaves", "length_ang": 1.744, "bond_order": 0.76, "charge": -1.06, "hydrogen_bonds_accepted": 0}, {"atoms": "Si2–N1", "group": "NH₂", "length_ang": 1.746, "bond_order": 0.76, "charge": -1.07, "hydrogen_bonds_accepted": 0, "angle_from_the_leaving_atom": 115}, {"atoms": "Si2–N3", "group": "NH₂", "length_ang": 1.743, "bond_order": 0.76, "charge": -1.06, "hydrogen_bonds_accepted": 0, "angle_from_the_leaving_atom": 113}, {"atoms": "Si2–N4", "group": "NH₂", "length_ang": 1.77, "bond_order": 0.72, "charge": -1.07, "hydrogen_bonds_accepted": 0, "angle_from_the_leaving_atom": 104}, {"atoms": "Si2–F6", "group": "F", "length_ang": 2.355, "bond_order": 0.17, "charge": -0.85, "hydrogen_bonds_accepted": 0, "angle_from_the_leaving_atom": 79}]}, {"point": "intermediate 1", "what": "an adduct", "molecules": "SiH₈N₄F⁻", "free_energy_at_25_C_kJ_per_mol": {"ωB97M-V": 7.7, "PBE0-D3(BJ)": 14.0, "r²SCAN-D4": 2.5, "LC-ωPBE-D3(BJ)": 20.7, "CCSD(T)": 0.2, "ωB97M-V in C-PCM": 4.6}, "energy_without_thermal_terms_by_ωB97M-V_kJ_per_mol": -24.2, "centre": "Si2", "centre's_charge": 1.73, "centre's_neighbours": [{"atoms": "Si2–N5", "group": "NH₂, which leaves", "length_ang": 1.765, "bond_order": 0.73, "charge": -1.06, "hydrogen_bonds_accepted": 0}, {"atoms": "Si2–N1", "group": "NH₂", "length_ang": 1.841, "bond_order": 0.62, "charge": -1.09, "hydrogen_bonds_accepted": 0, "angle_from_the_leaving_atom": 92}, {"atoms": "Si2–N3", "group": "NH₂", "length_ang": 1.769, "bond_order": 0.73, "charge": -1.06, "hydrogen_bonds_accepted": 0, "angle_from_the_leaving_atom": 117}, {"atoms": "Si2–N4", "group": "NH₂", "length_ang": 1.767, "bond_order": 0.73, "charge": -1.06, "hydrogen_bonds_accepted": 0, "angle_from_the_leaving_atom": 124}, {"atoms": "Si2–F6", "group": "F", "length_ang": 1.832, "bond_order": 0.39, "charge": -0.72, "hydrogen_bonds_accepted": 0, "angle_from_the_leaving_atom": 87}]}, {"point": "saddle 2", "what": "Between the two ends of its descents, Si2–N5 breaks.", "unstable_mode_per_cm": "131i", "that_mode_mostly_changes": ["Si2–N5"], "free_energy_at_25_C_kJ_per_mol": {"ωB97M-V": 103.7, "PBE0-D3(BJ)": 109.2, "r²SCAN-D4": 97.5, "LC-ωPBE-D3(BJ)": 126.3, "CCSD(T)": 95.9, "ωB97M-V in C-PCM": 99.2}, "energy_without_thermal_terms_by_ωB97M-V_kJ_per_mol": 91.7, "centre": "Si2", "centre's_charge": 1.84, "centre's_neighbours": [{"atoms": "Si2–N5", "group": "NH₂, which leaves", "length_ang": 2.966, "bond_order": 0.1, "charge": -1.29, "hydrogen_bonds_accepted": 1}, {"atoms": "Si2–N1", "group": "NH₂", "length_ang": 1.721, "bond_order": 0.79, "charge": -1.07, "hydrogen_bonds_accepted": 0, "angle_from_the_leaving_atom": 81}, {"atoms": "Si2–N3", "group": "NH₂", "length_ang": 1.721, "bond_order": 0.79, "charge": -1.07, "hydrogen_bonds_accepted": 0, "angle_from_the_leaving_atom": 81}, {"atoms": "Si2–N4", "group": "NH₂", "length_ang": 1.714, "bond_order": 0.8, "charge": -1.09, "hydrogen_bonds_accepted": 0, "angle_from_the_leaving_atom": 70}, {"atoms": "Si2–F6", "group": "F", "length_ang": 1.65, "bond_order": 0.57, "charge": -0.62, "hydrogen_bonds_accepted": 0, "angle_from_the_leaving_atom": 174}]}, {"point": "the products' complex", "molecules": "SiH₅N₃F⁻ + NH₃", "free_energy_at_25_C_kJ_per_mol": {"ωB97M-V": 46.4, "PBE0-D3(BJ)": 48.9, "r²SCAN-D4": 38.5, "LC-ωPBE-D3(BJ)": 64.8, "CCSD(T)": 37.5, "ωB97M-V in C-PCM": 43.3}, "energy_without_thermal_terms_by_ωB97M-V_kJ_per_mol": 31.9, "centre": "Si2", "centre's_charge": 1.72, "centre's_neighbours": [{"atoms": "Si2–N5", "group": "NH₃, which leaves", "length_ang": 3.971, "bond_order": 0, "charge": -0.94, "hydrogen_bonds_accepted": 0}, {"atoms": "Si2–N1", "group": "NH₂", "length_ang": 1.741, "bond_order": 0.74, "charge": -1.08, "hydrogen_bonds_accepted": 0}, {"atoms": "Si2–N3", "group": "NH", "length_ang": 1.649, "bond_order": 1.18, "charge": -1.34, "hydrogen_bonds_accepted": 1}, {"atoms": "Si2–N4", "group": "NH₂", "length_ang": 1.738, "bond_order": 0.75, "charge": -1.08, "hydrogen_bonds_accepted": 0}, {"atoms": "Si2–F6", "group": "F", "length_ang": 1.681, "bond_order": 0.51, "charge": -0.64, "hydrogen_bonds_accepted": 0}]}], "barrier": {"at_25_C_kJ_per_mol": {"ωB97M-V": 103.7, "PBE0-D3(BJ)": 109.2, "r²SCAN-D4": 97.5, "LC-ωPBE-D3(BJ)": 126.3, "CCSD(T)": 95.9, "ωB97M-V in C-PCM": 99.2}, "range_over_the_methods_kJ_per_mol": 30.4, "that_range_as_percent_of_ωB97M-V's_barrier": 29, "by_ωB97M-V_it_runs": "from the separate reactants to saddle 2", "its_parts_by_ωB97M-V_kJ_per_mol": {"energy_in_a_vacuum": -51.8, "the_continuum": 143.6, "zero_point_energy": -7.4, "thermal_enthalpy": 2.3, "minus_T_times_entropy": 17.1}, "the_same_rise_by_the_structures'_B3LYP-D4_kJ_per_mol": 129.2}, "rates": [{"celsius": 25, "barrier_by_ωB97M-V_kJ_per_mol": 103.7, "log10_of_the_rate_per_second_with_1_mol_per_L_of_etchant": {"ωB97M-V": -5.4, "PBE0-D3(BJ)": -6.3, "r²SCAN-D4": -4.3, "LC-ωPBE-D3(BJ)": -9.3, "CCSD(T)": -4.0, "ωB97M-V in C-PCM": -4.6}, "log10_of_the_dilute_rate_constant_from_the_separate_reactants_by_ωB97M-V_L_per_mol_s": -5.4}, {"celsius": 80, "barrier_by_ωB97M-V_kJ_per_mol": 107.4, "log10_of_the_rate_per_second_with_1_mol_per_L_of_etchant": {"ωB97M-V": -3.0, "PBE0-D3(BJ)": -3.8, "r²SCAN-D4": -2.1, "LC-ωPBE-D3(BJ)": -6.3, "CCSD(T)": -1.9, "ωB97M-V in C-PCM": -2.3}}], "net_reaction": {"about": "That bond's reaction with the neutral reagent, between separate molecules in the continuum with no explicit water, each at 1 mol/L but for water, which is pure. Against eight measured equilibria, ωB97M-V's net reactions are 28 kJ/mol (109%) too favourable for the four in which HF replaces a borate's OH, and 6 (47%) off on average for the rest. Against the NBS tables (Wagman et al., J. Phys. Chem. Ref. Data 11, Suppl. 2, 1982), ωB97M-V in SMD hydrates a lone HF 14 kJ/mol (43%) too weakly, and a water 4 kJ/mol (16%) too strongly, which by itself makes the side with HF too high.", "smiles": "F + N[Si](N)(N)N >> N + N[Si](N)(N)F", "free_energy_at_25_C_kJ_per_mol": {"ωB97M-V": -97.4, "PBE0-D3(BJ)": -93.3, "r²SCAN-D4": -100.8, "LC-ωPBE-D3(BJ)": -94.6, "CCSD(T)": -95.3, "ωB97M-V in C-PCM": -98.0}, "energy_without_thermal_terms_by_ωB97M-V_kJ_per_mol": -91.0}, "other_saddles_or_held_points": {"about": "These are the structures' own B3LYP-D4 energies, with no thermal terms, above the reactants' complex. None is on the paths above.", "list": [{"between": ["the products' complex", "an adduct"], "is_a_saddle": true, "energy_kJ_per_mol": 121.0, "changing_bonds_ang": ["Si–N 2.46"]}, {"between": ["the reactants' complex", "an adduct"], "is_a_saddle": true, "energy_kJ_per_mol": 154.0, "changing_bonds_ang": ["Si–F 2.58"]}]}, "starts_in_the_search": 12087, "series": ["Si–NH₂, with NH₂ or OH on the centre, in which what changes is the number of OH groups on the centre", "Si–NH₂, with NH₂ or F on the centre, in which what changes is the number of F groups on the centre", "Si–NH₂, with NH₂ or NHSiH₃ on the centre, in which what changes is the number of NHSiH₃ groups on the centre", "Si(NH₂)₃ bound to N, in which what changes is the group that leaves", "Si(NH₂)₃–NH₂ with each etchant"], "structures_ang": {"the separate cluster": ["N -1.198 -1.166 0.421", "Si 0.000 -0.001 -0.001", "N 0.064 1.573 0.702", "N -0.334 0.322 -1.661", "N 1.466 -0.730 0.536", "H -1.166 -1.616 1.333", "H -2.162 -1.032 0.125", "H -0.646 2.262 0.464", "H 0.356 1.682 1.670", "H -0.529 -0.448 -2.296", "H 0.169 1.063 -2.143", "H 2.333 -0.197 0.517", "H 1.647 -1.711 0.332"], "the reactants' complex": ["N 0.671 -0.647 -1.183", "Si 0.028 0.239 0.135", "N -1.528 0.995 0.098", "N -0.159 -0.946 1.378", "N 1.096 1.588 0.302", "F -0.336 -3.175 -1.916", "H 1.008 -0.140 -1.998", "H 0.291 -1.575 -1.446", "H -1.668 1.807 -0.501", "H -2.361 0.410 0.092", "H 0.583 -1.623 1.539", "H -0.601 -0.687 2.258", "H 2.101 1.435 0.265", "H 0.877 2.319 0.976"], "saddle 1": ["N 1.596 -0.380 0.421", "Si -0.046 0.023 -0.014", "N -0.522 0.262 -1.673", "N -0.785 -1.564 0.253", "N -0.879 1.077 1.097", "F 1.002 2.085 -0.457", "H 2.285 0.331 0.185", "H 1.926 -1.298 0.128", "H -0.056 1.031 -2.147", "H -0.514 -0.571 -2.260", "H -0.616 -1.990 1.164", "H -1.784 -1.631 0.060", "H -1.173 0.650 1.974", "H -0.435 1.975 1.271"], "intermediate 1": ["N -1.256 0.994 -0.032", "Si 0.175 -0.165 -0.035", "N -0.599 -1.403 0.965", "N 1.221 1.023 0.748", "N 0.075 -0.378 -1.784", "F 1.627 -1.282 -0.082", "H -2.109 0.581 -0.413", "H -1.504 1.329 0.901", "H -1.367 -1.119 1.568", "H -0.015 -2.090 1.435", "H 0.994 2.007 0.623", "H 2.228 0.887 0.707", "H 0.879 -0.757 -2.275", "H -0.348 0.373 -2.325"], "saddle 2": ["N -1.465 -0.124 -1.014", "Si 0.198 -0.505 -0.797", "N 0.526 -1.688 0.409", "N 1.276 0.826 -0.841", "N -0.202 1.186 1.606", "F 0.544 -1.332 -2.182", "H -1.855 0.416 -0.242", "H -2.093 -0.897 -1.236", "H 1.435 -2.149 0.372", "H 0.355 -1.349 1.356", "H 1.255 1.418 -1.672", "H 1.076 1.375 0.013", "H -0.986 1.854 1.625", "H -0.065 0.968 2.604"], "the products' complex": ["N -0.025 0.676 -2.531", "Si -0.393 0.212 -0.894", "N -0.078 -1.334 -0.412", "N 0.350 1.323 0.217", "N 0.394 -1.523 2.590", "F -2.024 0.619 -0.909", "H -0.372 1.573 -2.872", "H 0.938 0.552 -2.841", "H -0.489 -2.073 -0.987", "H 0.227 2.320 0.049", "H 0.247 1.133 1.213", "H 0.226 -1.467 1.565", "H -0.302 -0.923 3.040", "H 1.301 -1.088 2.772"]}, "run_times": ["search by a learned potential (OrbMol-v2) plus a model of solvation, 3 runs (11 to 14 atoms): 122 to 847 s each on 16 vCPUs (AMD EPYC).", "convergence of saddles, with the descents to their ends, by B3LYP-D4 in C-PCM water, in PySCF, 4 runs (14 atoms): 165 to 301 s each on 4 vCPUs (AMD EPYC).", "relaxation of the lowest candidates by B3LYP-D4 in C-PCM water, in PySCF, 8 runs (1 to 14 atoms): 10 to 431 s each on 4 vCPUs (AMD EPYC, Intel Xeon).", "vibrations by B3LYP-D4 in C-PCM water, in PySCF, 9 runs (2 to 14 atoms): 7 to 593 s each on 4 vCPUs (AMD EPYC, Intel Xeon).", "search by a learned potential (OrbMol-v2) plus a model of solvation, 2 runs (2 to 4 atoms): 11 to 14 s each on 4 vCPUs (AMD EPYC).", "def2-TZVPD single points in PySCF, in four functionals in SMD water, and in ωB97M-V also in C-PCM and a vacuum, 10 runs (1 to 14 atoms): 8 to 235 s each on 4 vCPUs (AMD EPYC, Intel Xeon)."]}